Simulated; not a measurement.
{"formula": "K4CeBi3S8", "space_group": "R-3m", "property": "magnetic ordering temperature, exchange couplings and magnons", "method": {"name": "r²SCAN linear response, with a classical Monte Carlo", "program": "The DFT code and UppASD 6.0.2", "known_error": "Our tests had too few crystals with such spins to give its error."}, "notes": ["These values belong to the calculated collinear order, which may well not be the real one, and another order would have others.", "The spins are turned slightly, with all the electrons free to relax, and the energy is mapped on E = −Σ J e·e over pairs of unit vectors, so a positive J favours parallel spins.", "The response is on a k-mesh of 64 points, with 172 empty bands and a smearing of 0.05 eV.", "The Curie–Weiss temperature is much rougher than an ordering temperature, and can have the wrong sign where couplings compete.", "With the same couplings, quantum spins S would have mean-field and Curie–Weiss temperatures (S + 1)/S times as large as these classical ones.", "The remaining notes are on the crystal's structure and ground state.", "r²SCAN leaves the 4f electron of trivalent Ce at the Fermi level, which can make an insulator a metal. A partly filled 4f shell has several states in r²SCAN, and a calculation can end in one that is up to 0.1 eV per atom above the lowest.", "Beside the open 4f shell of trivalent Ce, Eu or Yb, the gap in r²SCAN+rVV10 usually opens at the 4f levels, and was 4 to 8 times too narrow in our tests on five oxides.", "r²SCAN+rVV10 can choose the wrong magnetic order, or give one to a crystal that really has none."], "caution": "Some of these results are doubtful; see the notes after them.", "structure": {"cell": {"a": 8.274, "c": 21.923}, "sites": [["K", "3a", 0, 0, 0], ["K", "9e", 0.5, 0, 0], ["Ce", "3b", 0, 0, 0.5], ["Bi", "9d", 0.5, 0, 0.5], ["S", "6c", 0, 0, 0.2381], ["S", "18h", 0.1673, 0.8327, 0.571]], "relaxed_in": "r²SCAN+rVV10", "starting_structure": "a calculated one from the Alexandria database"}, "values": {"curie_temperature_K": null}, "ground_state": {"method": "r²SCAN+rVV10", "program": "dft", "energy_above_hull_meV_per_atom": 1, "magnetic_order": "ferromagnetic", "kind_of_order_is_decided_in_this_method": false}, "notes_on_the_results": {"notes": ["Because of the f moments of Ce, none of the figures below is given as a value.", "In this calculation it is an insulator, with a gap of 0.41 eV. That is judged on a k-mesh, between whose points so narrow a gap may close. Its spins are Ce 1.00 μB, with what they induce around them. Spin–orbit coupling is left out, and the functional describes the f moments of Ce badly, so what follows may be far from the truth.", "The chief couplings in meV, each with the first atom's number of such neighbours: Ce–Ce −0.04 (6 at 8.27 Å).", "All of one atom's couplings add up to: Ce −0.20 meV. The model fades them out between 7 and 14 Å, and each sum is of the faded ones, though the chief couplings are given whole.", "Cooled in UppASD, the model ends in a spiral or canted state, 0.15 meV per spin below this order. In that state the Ce–Ce pairs at 8.27 Å that are parallel in this order have a mean cosine of −0.50, and the Ce–Ce pairs at 8.73 Å that are parallel in this order have a mean cosine of 0.00.", "In a classical Monte Carlo (UppASD) the cooled state orders at 0.12 K, against 0.38 K in mean field. That state isn't the collinear order that was calculated. Couplings from small turns may not hold so far from the calculated order, so they suggest only that turning some spins would lower it. In one direction its order has next to no stiffness, since its layers or chains are hardly coupled or since couplings cancel, and a lone layer or chain of such spins never quite orders. So the Monte Carlo's figure is only an estimate: the temperature at which the order spreads across the finite sample that was simulated, or across one of its layers. Whether and where the real crystal orders would depend on its anisotropy and on quantum fluctuations, which are left out. The Curie–Weiss temperature is −0.78 K for these classical spins.", "In our tests this response put near neighbours' couplings up to about 4 meV too far in favour of the order that it started from. With couplings as weak as these, that can decide whether the order is stable, and raise its temperature and its magnons' energies and speeds.", "The remaining notes are on the crystal's structure and ground state.", "The magnetic order is undecided, since the lowest states are too close to rank with confidence.", "The magnetic order is in doubt, since the runs that ranked the orders may have filled the orbitals differently.", "An earlier run with moments ended about 20 meV per atom below the ground state that is given, in a state of the electrons that the final runs didn't find again. So the crystal's energy is probably too high by about that, and the differences between its magnetic orders are in doubt."]}, "run_times": {"this_property": ["r²SCAN single point (16 atoms, 50 k-points, spin-polarised, light settings): 64 s on 4 vCPUs (Intel Xeon).", "r²SCAN single point with exchange couplings (16 atoms, 4×4×4 k-mesh, spin-polarised): 3.9 min on 16 vCPUs (Intel Xeon).", "UppASD, classical Heisenberg Monte Carlo temperature scan with the model's ground state (1 spin and 9 couplings per cell, supercells of some thousands of spins): 30 s on 16 vCPUs (AMD EPYC).", "Together these used 75 vCPU-minutes."]}}